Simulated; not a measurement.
{"formula": "Ca2Ta2O7", "space_group": "Fd-3m", "property": "lattice thermal conductivity", "of": {"temperature_K": 600}, "method": {"name": "the phonons' Boltzmann equation with three-phonon, four-phonon and isotope scattering, and wave-like tunnelling between branches, on forces from r²SCAN", "program": "The DFT code, phono3py 4.13 and FourPhonon 1.3, with our own scripts for the force constants", "known_error": "In our tests near 300 K, some in PBEsol, crystals that were too anharmonic for this method or had imaginary modes came out at 0.3 to 4 times the measured value."}, "notes": ["Wavevectors q are in the reciprocal axes of the conventional cell.", "The values leave out spin–orbit coupling.", "The remaining notes are on the crystal's structure and ground state.", "A real form can lie above another if it is made at high pressure or temperature. DFT can also misrank two forms, as r²SCAN puts rutile above anatase, and hcp Co above bcc.", "The gap in r²SCAN is typically 20 to 30% too narrow, by our tests."], "caution": "Some of these results are doubtful; see the notes after them.", "values": {"conductivity_W_per_m_K": null}, "structure": {"origin_choice": 2, "cell": {"a": 10.432}, "sites": [["Ca", "16c", 0, 0, 0], ["Ta", "16d", 0.5, 0.5, 0.5], ["O", "8a", 0.125, 0.125, 0.125], ["O", "48f", 0.4326, 0.125, 0.125]], "relaxed_in": "r²SCAN", "starting_structure": "a measured one from the Crystallography Open Database"}, "ground_state": {"method": "r²SCAN", "program": "dft", "energy_above_hull_meV_per_atom": 15, "magnetic_order": "none"}, "notes_on_the_results": {"notes": ["The conductivity isn't settled, since at 600 K the calculated widths of its phonons are on average 8.8% of their frequencies, and we trust this perturbation theory only up to 8%. Without four-phonon scattering, whose calculated rates are unsure once they are so high, the mean width would be 5.5%. The fitted force constants give no imaginary phonon.", "The solution itself came to 2.01 W/(m K), as a mean over directions. That and the figures below may be far off, and count as no values. In our tests, crystals that were too anharmonic mostly came out at 0.4 to 0.9 times their measured conductivities, but CuI at 4 times. The force constants were fitted to the forces in 32 randomly displaced supercells, with Born charges found by perturbation theory with r²SCAN.", "The heat capacity is 2.99 MJ/(m³ K). In displacements as large as classical thermal motion's, the cubic forces are 21% of the harmonic ones. The strongest bonds set that figure, which says little of a loosely held atom. Over all the modes, most of which carry little heat, the phonons' widths are on average 8.8% of their frequencies, and would be 5.5% without four-phonon scattering. Four-phonon collisions make 26% of the scattering of those that carry the heat.", "Half of the heat is carried by phonons below 69 cm⁻¹, and nine tenths below 300, in a spectrum that reaches 911. Half is carried by free paths of over 4.9 nm, in modes that hold 1.3% of the heat capacity. Half is carried by phonons that are faster than 3.0 km/s, and half by those that live longer than 1.7 ps. These medians follow whichever modes still carry the heat, so more scattering can raise them.", "By frequency, in steps of 50 cm⁻¹ from zero, the shares of the heat are 18, 51, 12, 2, 4, 3, 3, 2 and 2%, with 4% above 450. By branch, counted from the lowest at each wavevector, the first 6 carry 15, 27, 19, 5, 2 and 3%, and the other 60 together 29%.", "These are the 8 modes with the largest shares of the heat on this mesh of 343 wavevectors, each with its number of equivalent wavevectors, its frequency, speed and lifetime, and their joint share: branch 3 at q = (2/7, 0, 0), ×6, 60 cm⁻¹, 6.2 km/s, 4.8 ps, 7.0%; branch 3 at q = (1/7, 1/7, 1/7), ×8, 55 cm⁻¹, 6.7 km/s, 2.4 ps, 5.7%; branch 2 at q = (1/7, 1/7, 1/7), ×8, 29 cm⁻¹, 3.1 km/s, 11 ps, 5.4%; branch 1 at q = (1/7, 1/7, 1/7), ×8, 29 cm⁻¹, 3.1 km/s, 11 ps, 5.4%; branch 2 at q = (3/7, 1/7, 1/7), ×24, 56 cm⁻¹, 3.0 km/s, 3.4 ps, 3.5%; branch 2 at q = (3/7, 3/7, 1/7), ×24, 66 cm⁻¹, 3.5 km/s, 2.8 ps, 3.4%; branch 2 at q = (4/7, 2/7, 2/7), ×24, 69 cm⁻¹, 3.4 km/s, 2.0 ps, 2.4%; branch 1 at q = (2/7, 2/7, 0), ×12, 43 cm⁻¹, 2.4 km/s, 6.5 ps, 2.3%. The modes nearest Γ also stand for the longer waves that the mesh misses, so their shares, and those of the lowest frequencies, depend on the mesh. The four-phonon rates are sampled at random, so the lifetime and share of a mode that is scattered mostly that way can be far off.", "It would be 27% higher without four-phonon scattering, the same with one isotope of each element, and the same by relaxation times, which treat every collision as resisting the flow. Tunnelling between modes gives 42% of it, or 0.84 W/(m K), which is left out of the shares of the heat above. Tunnelling isn't calculated again for any figure in grains, with one isotope or without four-phonon scattering. Our own correction for the longest sound waves, which phono3py's mesh samples poorly, gives 7% of the conductivity. In grains of 100 nm, whose walls scatter every phonon, it is 1.89 W/(m K), or 94% as much.", "At 600 K its phonons are strongly damped. Heat then also shifts their frequencies, which is left out, and can change the value by a third or more.", "A separate calculation of its harmonic spectrum, by frozen waves, found no imaginary mode at its own wavevectors.", "The remaining notes are on the crystal's structure and ground state.", "The crystal lies 15 meV per atom above another structure of this formula, one built by analogy with a form of Ca₂Nb₂O₇, in space group P2_1."]}, "run_times": {"this_property": ["Drawing of randomly displaced supercells: 1 s on 4 vCPUs (Intel Xeon).", "r²SCAN single point, 24 runs: from 13 s (66 atoms, 9 k-points) to 51 s (110 atoms, 2×2×2 k-mesh) on 16 vCPUs (AMD EPYC), summing to 9.3 min.", "r²SCAN single point, 12 runs: from 23 s (66 atoms, 4 k-points) to 38 s (88 atoms, 2 k-points) on 4 vCPUs (AMD EPYC), summing to 6.4 min.", "r²SCAN DFPT permittivity and Born charges with their ground state (22 atoms, 4×4×4 k-mesh, 4×4×4 k-mesh for the field's response in a reduced basis): 64 s on 16 vCPUs (AMD EPYC).", "phono3py and FourPhonon, phonon Boltzmann transport with three-phonon scattering and randomly sampled four-phonon processes, after a fit of force constants to given forces (22 atoms, 343 three-phonon q-points): 76 s on 16 vCPUs (Intel Xeon).", "Together these used 3.5 vCPU-hours."]}}